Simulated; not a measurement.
{"formula": "CaBiGaB2O7", "space_group": "Cmm2", "property": "elastic stiffness", "method": {"name": "r²SCAN, from the stresses under strains of about 1% with the atoms relaxed, at 0 K", "program": "dft", "known_error": "In our tests of r²SCAN on semiconductors and insulators without moments, the bulk modulus was typically 6% from the measured one (167 crystals), and the shear modulus 4%, mostly too high (57)."}, "notes": ["The constants are the independent ones, in Voigt's notation, with x along a and y in the plane of a and b.", "The first three moduli are a polycrystal's, as Hill's means of Reuss's and Voigt's bounds, and they give the sound speeds and the Debye temperature. The hydrostatic bulk modulus is a single crystal's, in the limit of zero pressure. The minimum conductivity is Cahill's estimate of what vibrations alone would carry in the same solid fully disordered, at high temperature, and isn't the crystal's.", "An elastically stable crystal can still have unstable vibrations.", "The values leave out spin–orbit coupling.", "The remaining notes are on the crystal's structure and ground state.", "With spin–orbit coupling a gap in r²SCAN is usually too narrow, so it needn't be nearer the real one than the gap without."], "structure": {"cell": {"a": 10.483, "b": 10.482, "c": 4.794}, "sites": [["Ca", "4e", 0, 0.1622, 0], ["Bi", "4d", 0.3326, 0, 0.0084], ["Ga", "4c", 0.25, 0.25, 0.5054], ["B", "4d", 0.1311, 0, 0.4488], ["B", "4e", 0, 0.3646, 0.5611], ["O", "2a", 0, 0, 0.3476], ["O", "2b", 0, 0.5, 0.6568], ["O", "4d", 0.1448, 0, 0.7445], ["O", "4e", 0, 0.3501, 0.2695], ["O", "8f", 0.1146, 0.3068, 0.7131], ["O", "8f", 0.1923, 0.1141, 0.2986]], "relaxed_in": "r²SCAN", "starting_structure": "a calculated one from the Materials Project"}, "values": {"bulk_modulus_GPa": 153, "shear_modulus_GPa": 75.9, "young_modulus_GPa": 195, "poisson_ratio": 0.29, "elastically_stable": true, "elastic_constants_GPa": {"C11": 290, "C12": 105, "C13": 95.8, "C22": 273, "C23": 85.9, "C33": 245, "C44": 72.4, "C55": 68.7, "C66": 67.1}, "density_g_per_cm3": 5.7, "hydrostatic_bulk_modulus_GPa": 152, "bulk_modulus_bounds_GPa": [152, 154], "shear_modulus_bounds_GPa": [75.3, 76.4], "universal_anisotropy_index": 0.08, "bulk_over_shear_modulus": 2.02, "young_moduli_along_x_y_z_GPa": [232, 222, 202], "linear_compressibilities_along_x_y_z_per_TPa": [1.8, 2.15, 2.62], "longitudinal_sound_speed_km_per_s": 6.67, "transverse_sound_speed_km_per_s": 3.65, "mean_sound_speed_km_per_s": 4.07, "debye_temperature_K": 545, "minimum_lattice_thermal_conductivity_W_per_m_K": 1.6}, "ground_state": {"method": "r²SCAN", "program": "dft", "energy_above_hull_meV_per_atom": 2, "magnetic_order": "none"}, "notes_on_the_results": {"notes": ["The remaining notes are on the crystal's structure and ground state.", "Without spin–orbit coupling, a wide gap in r²SCAN of an oxide of Bi is typically within about 10% of the measured edge of absorption."]}, "run_times": {"this_property": ["r²SCAN relaxation in a fixed cell for the elastic constants, 7 runs (24 atoms, 64 k-points): from 11 s (4 steps) to 40 s (7 steps) on 16 vCPUs (AMD EPYC), summing to 3.2 min."]}}